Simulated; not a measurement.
{"formula": "Au2Be", "space_group": "I4/mmm", "property": "surface energy and work function", "of": {"face": "(0 0 1)", "termination": "Au, with Be at 1.45 Å beneath it as cut"}, "method": {"name": "r²SCAN on a slab", "program": "dft", "known_error": "In our r²SCAN tests, work functions were 0.2 eV too low on average and up to 0.7 (37 faces of 16 crystals), and five elements' mean surface energies within 21% of measurement; compounds' are untested."}, "notes": ["The surface stress is rough: in our test on one face of a metal, it went from 0.8 to 1.9 N/m with the mesh and the thickness.", "The cut breaks 47.6 Au–Au (3.02 Å) bonds per nm², for the two new faces together.", "The slab is bare and stoichiometric. A learned potential (PET-OMat) chose its cut and starting positions, from which r²SCAN relaxed it. A reconstruction may have been missed, and no other thickness was tried.", "The values leave out spin–orbit coupling."], "caution": "The crystal's structure or ground state is in some doubt; see the notes after the results.", "values": {"surface_energy_J_per_m2": 0.8, "work_function_eV": 4.98, "tensile_surface_stress_averaged_over_directions_N_per_m": 3.8, "outer_atoms_move_out_from_slab_middle_A": {"Au": 0.06}}, "structure": {"cell": {"a": 2.899, "c": 10.239}, "sites": [["Au", "4e", 0, 0, 0.3582], ["Be", "2a", 0, 0, 0]], "relaxed_in": "r²SCAN", "starting_structure": "a calculated one from the Materials Project", "slab": {"atoms": 9, "thickness_A": 15.4, "surface_cell": {"a": 2.9, "b": 2.9, "gamma": 90.0}}}, "ground_state": {"method": "r²SCAN", "program": "dft", "energy_above_hull_meV_per_atom": 0, "magnetic_order": "none"}, "notes_on_the_results": {"notes": ["The remaining notes are on the crystal's structure and ground state.", "Learned potentials relaxed some other structures of this formula and put them higher, and DFT didn't calculate them, so one may still be lower."]}, "run_times": {"this_property": ["The learned potential PET-OMat, first guess at the structure, which DFT may not use (3 atoms): 7 s on 4 vCPUs (AMD EPYC).", "The learned potential PET-OMat, screening and relaxations of candidate slabs, 3 runs (at most 112 atoms): from 23 s (1 face) to 1.8 min (13 faces) on 16 vCPUs, summing to 2.6 min.", "r²SCAN relaxation in a fixed cell (9 atoms, 169 k-points, cell with vacuum, 3 steps): 15 s on 4 vCPUs (AMD EPYC).", "r²SCAN relaxation in a fixed cell, 3 runs (cell with vacuum): from 38 s (18 atoms, 91 k-points, 6 steps) to 72 s (36 atoms, 52 k-points, 5 steps) on 16 vCPUs (AMD EPYC), summing to 2.5 min.", "r²SCAN single point, 5 runs: from 17 s (9 atoms, 361 k-points, cell with vacuum) to 48 s (3 atoms, 4,560 k-points) on 4 vCPUs (AMD EPYC), summing to 3.0 min.", "r²SCAN single point, 3 runs (cell with vacuum): from 38 s (18 atoms, 190 k-points) to 71 s (36 atoms, 114 k-points) on 16 vCPUs (AMD EPYC), summing to 2.5 min.", "Together these used 2.3 vCPU-hours.", "These runs were for 4 cuts of its faces together."]}}